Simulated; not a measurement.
{"formula": "Rb2Y2ZrS6", "space_group": "C2/m", "property": "effective masses", "method": {"name": "r²SCAN+rVV10 without spin–orbit coupling or phonons, as the bare bands' conductivity masses, averaged over each edge's carriers at 300 K", "program": "The DFT code and BoltzTraP2 26.3.1", "known_error": "In our tests against HSE06 with spin–orbit coupling, r²SCAN's mean masses were 8% off for the electrons of 12 semiconductors and 13% off for the holes of nine, which were mostly too light."}, "notes": ["A carrier's mass is the harmonic mean over directions.", "The distance to the next band is the least at one k-point, among the states within 0.1 eV of the edge.", "Coordinates of k are in the reciprocal axes of the conventional cell.", "The remaining notes are on the crystal's structure and ground state.", "The gap in r²SCAN+rVV10 is typically 20 to 30% too narrow, by our tests."], "structure": {"cell": {"a": 6.792, "b": 11.694, "c": 8.086, "beta": 106.68}, "sites": [["Rb", "4g", 0, 0.1702, 0], ["Y", "4h", 0, 0.3335, 0.5], ["Zr", "2c", 0, 0, 0.5], ["S", "4i", 0.2519, 0, 0.3125], ["S", "8j", 0.2234, 0.1586, 0.6883]], "relaxed_in": "r²SCAN+rVV10", "starting_structure": "a calculated one from the Alexandria database"}, "values": {"electron_mass_mₑ": 0.8, "electron_masses_by_direction_mₑ": {"along b": 0.49, "at 7° from the normal to the bc plane": 0.88, "at 7° from c": 1.8}, "electron_density_of_states_mass_mₑ": 1.1, "effective_density_of_conduction_states_at_300_K_per_cm3": 3e+19, "conduction_bottom_at": "zone-boundary point k = (0, 1, 0)", "distance_to_the_next_conduction_band_eV": 0.31, "hole_mass_mₑ": 0.87, "hole_masses_by_direction_mₑ": {"along b": 0.58, "along a": 0.61, "normal to the ab plane": 21}, "hole_density_of_states_mass_mₑ": 2.0, "effective_density_of_valence_states_at_300_K_per_cm3": 6.9e+19, "valence_top_at": "Γ", "distance_to_the_next_valence_band_eV": 0.0}, "ground_state": {"method": "r²SCAN+rVV10", "program": "dft", "energy_above_hull_meV_per_atom": 0, "magnetic_order": "none"}, "run_times": {"this_property": ["r²SCAN+rVV10 single point with band energies, 6 runs (11 atoms, 30 k-points): from 4 s (bands at 35 k-points) to 18 s (bands at 320 k-points) on 16 vCPUs (AMD EPYC), summing to 65 s.", "BoltzTraP2, band interpolation and Boltzmann transport (11 atoms, 6 bands, 610 irreducible k-points): 53 s on 4 vCPUs (AMD EPYC).", "Together these used 21 vCPU-minutes."]}}